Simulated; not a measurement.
{"formula": "Y2Mo4O15", "space_group": "P2_1/c", "property": "the band gap in LAK, TASK, mTASK or HLE17, semilocal stand-ins for a hybrid", "method": {"name": "a meta-GGA made for gaps, starting from the crystal as relaxed in r²SCAN", "program": "VASP 6.6.1", "settings": {"functional": "mTASK"}, "run_in": "mTASK", "in_general": "Each meta-GGA is self-consistent on the ground state's structure and magnetic order, without spin–orbit coupling. Against measured gaps, our mean signed errors for s–p semiconductors and for insulators over 4.5 eV were: TASK +0.1 and −0.5 eV, mTASK +0.4 and +0.5, LAK −0.2 and −2.4, HLE17 −0.3 and −1.7, and r²SCAN −0.6 and −2.5. All were low for oxides with empty d shells, and TASK averaged −0.7 in oxides and fluorides. VASP gives the levels, and our own scripts find the band edges. Any check in GPAW calls Libxc through a wrapper of our own for LAK and HLE17, and makes some of its PAW files afresh."}, "structure": {"cell": {"a": 6.818, "b": 9.605, "c": 10.587, "beta": 105.27}, "sites": [["Y", "4e", 0.2892, 0.0231, 0.7246], ["Mo", "4e", 0.1196, 0.0962, 0.1551], ["Mo", "4e", 0.4195, 0.7435, 0.9893], ["O", "2a", 0, 0, 0], ["O", "4e", 0.0523, 0.0292, 0.2914], ["O", "4e", 0.1108, 0.2227, 0.6461], ["O", "4e", 0.2557, 0.6352, 0.3843], ["O", "4e", 0.2814, 0.6529, 0.0821], ["O", "4e", 0.3767, 0.0567, 0.1812], ["O", "4e", 0.3802, 0.168, 0.9006], ["O", "4e", 0.4791, 0.1266, 0.6039]], "relaxed_in": "r²SCAN", "starting_structure": "a measured one from the Crystallography Open Database"}, "values": {"band_gap_in_mTASK_in_eV": 4.37, "excess_of_the_least_direct_gap_over_the_band_gap_in_mTASK_in_eV": 0.04}, "notes_on_the_results": {"notes": ["Band gap in mTASK, by VASP, on the structure that r²SCAN gave: 4.37 eV, indirect, from the zone-boundary point k = (0.5, 0, 0) to Γ. The least direct gap is 4.41 eV, at the zone-boundary point k = (0.5, 0, 0). Here k is in the reciprocal axes of the conventional cell.", "Band gap in r²SCAN itself, by our DFT code in the ground state: 3.76 eV, indirect, from the zone-boundary point k = (0.5, 0, 0) to Γ."]}, "run_times": {"this_calculation": ["VASP, mTASK ground state and band-edge search (42 atoms, 20 k-points): 35 min on 16 vCPUs (Intel Xeon)."]}}